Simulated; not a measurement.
{"formula": "Li2PdP4O12", "space_group": "P-1", "property": "electric field gradients and quadrupole couplings", "method": {"name": "r²SCAN", "program": "dft", "known_error": "In our tests on 74 crystals, 83 quadrupole couplings of various elements lay typically 10% from the measured ones, and within 25% four times in five, though small ones can be far off."}, "notes": ["The gradients are for atoms at rest. Vzz is the tensor's principal value of largest size. A coupling is the size of eQVzz/h, for the isotope's tabulated quadrupole moment Q (Stone, IAEA, INDC(NDS)-0833, 2021). A site's number counts its element's sites in the structure's order.", "The remaining notes are on the crystal's structure and ground state.", "In our tests on compounds of Rh, Ir, Pd, Pt or Au with oxygen or a halogen, the gap in r²SCAN was typically 30 to 50% narrower than HSE06's, which may itself be too wide."], "values": {"sites": {"Li": {"Vzz_1e21_V_per_m2": 0.08, "asymmetry": 0.41, "Vzz_axis": "at 87° to its shortest bond (to O)", "isotope": "7Li", "quadrupole_coupling_size_MHz": 0.077, "highest_NQR_line_MHz": 0.04}, "Pd": {"Vzz_1e21_V_per_m2": null}, "P1": {"Vzz_1e21_V_per_m2": -7.58, "asymmetry": 0.48}, "P2": {"Vzz_1e21_V_per_m2": -7.74, "asymmetry": 0.59}, "O1": {"Vzz_1e21_V_per_m2": 14.2, "asymmetry": 0.27, "isotope": "17O", "quadrupole_coupling_size_MHz": 8.79, "highest_NQR_line_MHz": 2.6}, "O2": {"Vzz_1e21_V_per_m2": 10.6, "asymmetry": 0.55, "isotope": "17O", "quadrupole_coupling_size_MHz": 6.57, "highest_NQR_line_MHz": 1.87}, "O3": {"Vzz_1e21_V_per_m2": 10.0, "asymmetry": 0.7, "isotope": "17O", "quadrupole_coupling_size_MHz": 6.22, "highest_NQR_line_MHz": 1.73}, "O4": {"Vzz_1e21_V_per_m2": 8.48, "asymmetry": 0.08, "isotope": "17O", "quadrupole_coupling_size_MHz": 5.25, "highest_NQR_line_MHz": 1.57}, "O5": {"Vzz_1e21_V_per_m2": 13.6, "asymmetry": 0.3, "isotope": "17O", "quadrupole_coupling_size_MHz": 8.44, "highest_NQR_line_MHz": 2.49}, "O6": {"Vzz_1e21_V_per_m2": 8.0, "asymmetry": 0.03, "isotope": "17O", "quadrupole_coupling_size_MHz": 4.95, "highest_NQR_line_MHz": 1.48}}}, "structure": {"cell": {"a": 5.218, "b": 6.974, "c": 7.1, "alpha": 108.27, "beta": 94.09, "gamma": 106.17}, "sites": [["Li", "2i", 0.354, 0.2823, 0.4336], ["Pd", "1a", 0, 0, 0], ["P", "2i", 0.132, 0.5722, 0.7723], ["P", "2i", 0.3246, 0.7873, 0.2082], ["O", "2i", 0.0468, 0.6649, 0.2606], ["O", "2i", 0.0532, 0.2912, 0.2029], ["O", "2i", 0.2891, 0.9936, 0.1992], ["O", "2i", 0.2982, 0.5612, 0.6122], ["O", "2i", 0.3242, 0.6403, 0.9836], ["O", "2i", 0.4361, 0.1932, 0.6575]], "relaxed_in": "r²SCAN", "starting_structure": "a guess, made by putting other elements into another crystal's structure, and relaxing or resizing it with learned potentials"}, "ground_state": {"method": "r²SCAN", "program": "dft", "energy_above_hull_meV_per_atom": 0, "magnetic_order": "none"}, "notes_on_the_results": {"notes": ["In 10²¹ V/m², Vzz comes out as −26.5 (asymmetry 0.08) at Pd. That isn't given as a value, since it's what is left of large parts that cancel, on which our codes have disagreed."]}, "run_times": {"this_property": ["r²SCAN single point with electric field gradients (19 atoms, 175 k-points): 14 s on 16 vCPUs (Intel Xeon)."]}}